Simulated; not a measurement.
{"formula": "WNiIr2", "space_group": "I4/mmm", "property": "magnetic ground state among collinear orders", "method": {"name": "r²SCAN", "program": "dft", "known_error": "On metals of V to Ni other than oxides and halides in our tests, it told rightly whether a magnet has a net moment or is an antiferromagnet in 82 of 96, made strong magnets' net moments 14% too large on average, and gave moments to 13 of 22 that have no magnetic order. Its competing phases and elements may have used any of our builds. Put on one zero, their energies agreed within 0.13 meV per atom in nine of ten, but about one magnetic run in fifty ended in another state."}, "notes": ["The moments are spins alone, and a site's is that within a sphere whose radius is about 0.4 of its atom's shortest bond.", "The values with spin–orbit coupling rest on a further run, with no atom moved and the spins started along c. All the others leave it out.", "Moments that are too large can reverse the polarisation's sign, as they do in iron.", "In our tests r²SCAN made most magnetic metals' net moments too large, a few by over half. A weak moment can be several times too large, and even a large one may not be real."], "caution": "Some of these results are doubtful; see the notes after them.", "structure": {"cell": {"a": 3.855, "c": 7.38}, "sites": [["W", "2a", 0, 0, 0], ["Ni", "2b", 0, 0, 0.5], ["Ir", "4d", 0, 0.5, 0.25]], "relaxed_in": "r²SCAN", "starting_structure": "a calculated one from the Alexandria database"}, "values": {"magnetic_order": "ferromagnetic", "kind_of_order_is_decided_in_this_method": false, "net_moment_μB_per_formula_unit": 0.24, "magnetisation_T": 0.051, "site_moments_μB": {"Ni": 0.18, "Ir": 0.05}, "spin_polarisation_at_fermi_level_percent": -14, "with_spin_orbit": {"sizes_of_spin_moments_μB": {"Ni": 0.0}, "net_spin_moment_μB_per_formula_unit": 0.0}, "without_it_on_the_same_k_points": {"sizes_of_spin_moments_μB": {"Ni": 0.19}, "net_spin_moment_μB_per_formula_unit": 0.25}, "list_of_orders": [{"order": "parallel spins (0.3 μB on Ni)", "energy_meV_per_magnetic_atom": 0}, {"order": "no moments", "energy_meV_per_magnetic_atom": 1.2}]}, "ground_state": {"method": "r²SCAN", "program": "dft", "energy_above_hull_meV_per_atom": 48}, "notes_on_the_results": {"notes": ["By their coarse meshes of k-points, the list's energies can be several meV off.", "The polarisation is averaged over about 0.1 eV, and is negative since it favours the minority spin.", "The crystal lies 48 meV per atom above another structure of this formula, one from our own calculations in space group Pmmn.", "The magnetic order is undecided, since the lowest states are too close to rank with confidence. The values are for one of them. DFT often gives a metal weak moments that the real one lacks, so this one's may not be real.", "This is the lowest state found from five collinear starts. The list's distances and energies, per Ni, are from rougher runs with fewer k-points, on the structure relaxed from parallel spins. With the two compared states relaxed and with the full k-points, the best other state lies 0.9 meV per Ni higher.", "Its states at the Fermi level have no value with spin–orbit coupling, since the ground state and the further runs with it and without it don't all have the same net moment, which may or may not be the coupling's doing.", "The moments vanish in a run with spin–orbit coupling, so the magnetic order that is given may exist only without it."]}}